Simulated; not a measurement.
{"formula": "Pt2Si", "space_group": "P-62m", "property": "Seebeck coefficient against doping and temperature", "of": {"carriers": "holes"}, "method": {"name": "Boltzmann equation at a constant relaxation time, on r²SCAN's bands with spin–orbit coupling", "program": "The DFT code and BoltzTraP2 26.3.1", "known_error": "In our tests on six undoped semimetals at 300 K, it had the wrong sign in four, and missed the measured coefficients by 9 to 177 μV/K. In later tests with the DFT code on ScAs and WSi₂, whose bands overlap by over 1 eV, it had the right signs, and missed their small coefficients by up to 7 μV/K. Our only test on a doped crystal whose bands overlap by over 0.1 eV in r²SCAN was Cu₃SbSe₄, which is really a semiconductor, and there it missed measured coefficients by up to 340 μV/K."}, "notes": ["Each mass is that of one parabolic band with as many holes and the same conductivity or Seebeck coefficient. Those are of the holes alone, and count the undoped crystal's own among them.", "The values without an axis are for grains of all orientations side by side.", "While one sign of carrier conducts, the coefficient depends on how the relaxation time changes with energy, and not on its length. The second set of values has scattering in proportion to the density of states, which in doped crystals missed measurements by more, nearly always falling short, and sometimes had the wrong sign. Among undoped semimetals it had the measured sign in CoSi, NbP, NbAs, TaAs and ScAs, but on r²SCAN's bands not in Fe₂VAl.", "Doping only moves the Fermi level in the static crystal's bands, which is crude at 10²¹ per cm³. Phonon drag and polarons are left out, and whether the crystal can be so doped or so heated isn't calculated.", "The remaining notes are on the crystal's structure and ground state.", "A real form can lie above another if it is made at high pressure or temperature. DFT can also misrank two forms, as r²SCAN puts rutile above anatase, and hcp Co above bcc."], "caution": "Some of these results are doubtful; see the notes after them.", "values": {"net_doping_per_cm3": [1e+18, 1e+19, 1e+20, 1e+21], "seebeck_coefficient_microvolt_per_K": {"300 K": [7, 7, 7, 7], "600 K": [14, 14, 14, 13], "900 K": [19, 19, 19, 18]}, "seebeck_coefficient_with_scattering_by_density_of_states_microvolt_per_K": {"300 K": [-3, -3, -3, -4], "600 K": [-6, -6, -6, -8], "900 K": [-15, -14, -14, -15]}, "seebeck_coefficient_by_axis_microvolt_per_K": {"a": {"300 K": [5, 5, 5, 5], "600 K": [9, 9, 9, 10], "900 K": [12, 12, 12, 13]}, "c": {"300 K": [10, 10, 10, 9], "600 K": [21, 21, 20, 17], "900 K": [29, 29, 29, 24]}}, "conductivity_over_relaxation_time_1e18_per_ohm_m_s": {"300 K": [280, 280, 280, 300], "600 K": [270, 270, 280, 290], "900 K": [270, 270, 270, 290]}, "conductivity_over_relaxation_time_by_axis_1e18_per_ohm_m_s": {"a": {"300 K": [240, 240, 240, 250], "600 K": [240, 240, 240, 250], "900 K": [240, 240, 240, 250]}, "c": {"300 K": [360, 360, 360, 390], "600 K": [350, 350, 360, 390], "900 K": [340, 340, 350, 380]}}, "undoped_seebeck_coefficient_microvolt_per_K": {"300 K": 7, "600 K": 14, "900 K": 19}, "undoped_seebeck_coefficient_with_scattering_by_density_of_states_microvolt_per_K": {"300 K": -3, "600 K": -6, "900 K": -15}, "undoped_seebeck_coefficient_by_axis_microvolt_per_K": {"a": {"300 K": 5, "600 K": 9, "900 K": 12}, "c": {"300 K": 10, "600 K": 21, "900 K": 29}}, "undoped_conductivity_over_relaxation_time_1e18_per_ohm_m_s": {"300 K": 280, "600 K": 270, "900 K": 270}, "undoped_conductivity_over_relaxation_time_by_axis_1e18_per_ohm_m_s": {"a": {"300 K": 240, "600 K": 240, "900 K": 240}, "c": {"300 K": 360, "600 K": 350, "900 K": 340}}, "undoped_carriers_of_each_sign_per_cm3": {"300 K": 1.8e+21, "600 K": 1.9e+21, "900 K": 1.9e+21}, "fermi_level_below_the_valence_band_top_eV": {"300 K": [0.43, 0.43, 0.44, 0.5], "600 K": [0.42, 0.42, 0.43, 0.5], "900 K": [0.41, 0.42, 0.42, 0.49]}, "conductivity_mass_in_electron_masses": {"300 K": [0.34, 0.34, 0.34, 0.38], "600 K": [0.35, 0.35, 0.35, 0.39], "900 K": [0.37, 0.37, 0.37, 0.41]}, "seebeck_mass_in_electron_masses": {"300 K": [1.1, 1.1, 1.1, 1.1], "600 K": [1.2, 1.2, 1.2, 1.1], "900 K": [1.2, 1.2, 1.2, 1.2]}, "highest_power_factor_over_relaxation_time_1e10_W_per_m_K2_s": {"300 K": 1.4, "600 K": 5.4, "900 K": 9.8}, "doping_at_that_power_factor_per_cm3": {"300 K": 1e+17, "600 K": 1e+17, "900 K": 1e+20}, "seebeck_coefficient_at_that_power_factor_microvolt_per_K": {"300 K": 7, "600 K": 14, "900 K": 19}, "overlap_of_these_bands_eV": 1.49}, "structure": {"cell": {"a": 6.473, "c": 3.612}, "sites": [["Pt", "3f", 0.3814, 0, 0], ["Pt", "3g", 0.7238, 0, 0.5], ["Si", "1a", 0, 0, 0], ["Si", "2d", "1/3", "2/3", 0.5]], "relaxed_in": "r²SCAN", "starting_structure": "a calculated one from the Materials Project"}, "ground_state": {"method": "r²SCAN", "program": "dft", "energy_above_hull_meV_per_atom": 122, "magnetic_order": "none"}, "notes_on_the_results": {"notes": ["The undoped crystal's own electrons and holes change the coefficient by 10 μV/K or more up to 10²¹ per cm³ at 300 K, up to 10²¹ at 600 K and up to 10²¹ at 900 K, and the second set's often at heavier doping and lower temperature too. Those values hang on the overlap, and on giving electrons and holes the same relaxation time. HSE06 gives these bands no gap.", "The bands have an overlap of 1.49 eV, against an overlap of 1.48 eV without spin–orbit coupling. A narrow gap or an overlap can change much with the method, and these results with it.", "Within 0.3 eV of their top, the valence bands have maxima at a point near k = (0.47, 0, 0.19) (6 valleys, with one spin) and at a point near k = (0.43, 0, 0.19) (12 valleys, with one spin, 0.20 eV lower). Here k is in the reciprocal axes of the conventional cell. Valleys with a barrier of under 15 meV between them count as one. Where the coupling parts the spins, a valley that is named for a point may lie beside it.", "BoltzTraP2 interpolated the bands from 721 k-points that symmetry leaves distinct, and misses further points in and around the overlap by about 5 meV.", "If the real crystal has a gap, even HSE06 may leave it too narrow or closed, since the structure was relaxed without one, which can move the bonds that set it.", "The undoped values hang on the overlap, and the coefficient above all on the assumption that electrons and holes have the same relaxation time. At 300, 600 and 900 K the two sets disagree even in its sign, so the bands alone don't settle it.", "The highest power factor is sought among the dopings of 10¹⁷ to 10²¹ per cm³ that give the coefficient the carriers' own sign, and leave the Fermi level within 0.5 eV of the overlap. At 300 and 600 K it is still rising at one of those limits. At 300, 600 and 900 K its coefficient is under 100 μV/K in size, so the carriers' own conduction of heat would leave a poor thermoelectric.", "The remaining notes are on the crystal's structure and ground state.", "The crystal lies 122 meV per atom above another structure of this formula, a measured one (COD 1539010) in space group I4/mmm."]}, "run_times": {"this_property": ["r²SCAN+SOC single point with band energies, 4 runs (9 atoms, 588 k-points): from 23 s (bands at 42 k-points) to 65 s (bands at 260 k-points) on 16 vCPUs (AMD EPYC), summing to 3.2 min.", "BoltzTraP2, band interpolation and Boltzmann transport (9 atoms, 24 bands, 721 irreducible k-points): 33 s on 4 vCPUs (AMD EPYC).", "BoltzTraP2, band interpolation and search for valleys (9 atoms, 24 bands, 721 irreducible k-points): 23 s on 4 vCPUs (AMD EPYC).", "Together these used 55 vCPU-minutes."]}}